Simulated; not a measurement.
{"formula": "Y2FeNi3P4", "space_group": "P-4m2", "property": "relaxed structure and formation energy", "method": {"name": "r²SCAN", "program": "dft", "known_error": "On magnetic metals in our tests, it missed measured formation enthalpies by 0.08 eV per atom and volumes by 2% on average. Its competing phases and elements may have used any of our builds. Put on one zero, their energies agreed within 0.13 meV per atom in nine of ten, but about one magnetic run in fifty ended in another state."}, "notes": ["A learned potential took the relaxation's first steps, and DFT finished it. No distortion of lower symmetry was looked for, except any that an order of spins or orbitals brings, so the crystal may be unstable against one.", "The hull is built from a list of measured and predicted phases of these elements, in the same method. Most of those were relaxed by a learned potential and then loosely by DFT, which in a few left the potential's cell as it was.", "In our tests the cohesive energies of 22 transition metals missed by 0.4 eV per atom on average, and a compound carries its elements' errors in proportion.", "The states at the Fermi level are averaged over about 0.1 eV.", "A label such as Ni1 counts that element's sites, in the structure's order.", "Our list of phases has no other structure of this formula, so none was compared.", "r²SCAN puts the magnetic metals Cr, Fe and Co too low in energy beside many of their compounds, so one that has been made can seem unstable, most of all where that element is among its competing phases. In our tests, the formation energies of CoSb, Co₂P, Zr₂Co, HfCo₂, FeGe, FeSi and Cr₃Si lay about 0.1 to 0.2 eV per atom above measured ones, but those of Pt's alloys with Cr or Fe (CrPt₃, FePt, FePt₃ and Fe₃Pt) lay about as far below.", "r²SCAN can give a metal moments that are too large, or that the real one lacks, and can choose the wrong order."], "values": {"formation_energy_eV_per_atom": -1.003, "energy_above_hull_meV_per_atom": 61, "cohesive_energy_eV_per_atom": 5.04, "band_gap_eV": 0.0, "states_at_fermi_level_per_eV_per_atom": 0.48, "unenhanced_sommerfeld_coefficient_mJ_per_K2_per_mol_of_atoms": 1.12, "density_g_per_cm3": 6.2, "volume_Å3_per_atom": 14.29, "magnetic_order": "antiferromagnetic", "kind_of_order_is_decided_in_this_method": true, "net_moment_μB_per_formula_unit": 0.0, "dimensions_of_bonding": 3, "is_polar": false, "nearest_neighbours_Å": {"Ni–P": 2.25, "Fe–P": 2.32, "Y–P": 2.97}, "neighbours": {"Y": "8 P (4 at 2.97 and 4 at 3.03 Å), 6 Ni (4 at 3.03 and 2 at 3.06 Å) and 2 Fe at 3.06 Å [1 more P at 3.53 Å]", "Fe": "4 P at 2.32 Å, 4 Ni at 2.80 Å and 4 Y at 3.06 Å [FeP₄ tetrahedron, angles 106 to 118°]", "Ni1": "4 P at 2.32 Å, 4 Fe at 2.80 Å and 4 Y at 3.06 Å [NiP₄ tetrahedron, angles 106 to 118°]", "Ni2": "5 P (4 at 2.25 and 1 at 2.29 Å) and 4 Y at 3.03 Å [distorted NiP₅ square pyramid]", "P1 and P2": "4 Ni at 2.25 Å and 4 Y at 2.97 Å", "P3": "3 Ni (1 at 2.29 and 2 at 2.32 Å), 2 Fe at 2.32 Å and 4 Y at 3.03 Å"}, "shortest_distances_of_other_pairs_Å": {"Ni–Ni": 3.51, "Y–Y": 3.97, "Fe–Fe": 3.97}, "lowest_mixture_of_other_formulas": [{"formula": "Y6Ni20P13", "space_group": "P-6", "share_of_atoms": 0.585, "formation_energy_eV_per_atom": -0.968, "structure_is_from": "the Materials Project"}, {"formula": "YP", "space_group": "Fm-3m", "share_of_atoms": 0.22, "formation_energy_eV_per_atom": -1.872, "structure_is_from": "the Materials Project"}, {"formula": "FeP", "space_group": "Pnma", "share_of_atoms": 0.185, "formation_energy_eV_per_atom": -0.45, "structure_is_from": "the Materials Project"}, {"formula": "Fe3P", "space_group": "I-4", "share_of_atoms": 0.01, "formation_energy_eV_per_atom": -0.264, "structure_is_from": "the Materials Project"}], "energy_above_that_mixture_meV_per_atom": 61}, "structure": {"cell": {"a": 3.966, "c": 9.088}, "sites": [["Y", "2g", 0, 0.5, 0.2567], ["Fe", "1a", 0, 0, 0], ["Ni", "1b", 0.5, 0.5, 0], ["Ni", "2g", 0, 0.5, 0.6159], ["P", "1c", 0.5, 0.5, 0.5], ["P", "1d", 0, 0, 0.5], ["P", "2g", 0, 0.5, 0.8682]], "relaxed_in": "r²SCAN", "before_relaxation": {"source": "a calculated one from the Alexandria database", "space_group": "P-4m2", "cell": {"a": 3.972, "c": 9.124}, "sites": [["Y", "2g", 0, 0.5, 0.2552], ["Fe", "1a", 0, 0, 0], ["Ni", "1b", 0.5, 0.5, 0], ["Ni", "2g", 0, 0.5, 0.6186], ["P", "1c", 0.5, 0.5, 0.5], ["P", "1d", 0, 0, 0.5], ["P", "2g", 0, 0.5, 0.8697]]}}, "notes_on_the_results": {"notes": ["Through its 8 P, Y shares faces with 4 Y and 5 Ni, edges with 4 Y, 2 Fe and 2 Ni, and corners with 4 Y, 4 Fe and 8 Ni. Through its 4 P, Fe shares edges with 4 Y and 4 Ni, and corners with 8 Y, 4 Fe (Fe–P–Fe 118°) and 4 Ni. Through its 4 P, Ni1 shares edges with 4 Y and 4 Fe, and corners with 8 Y and 8 Ni (Ni–P–Ni 118 to 121°). Through its 5 P, Ni2 shares faces with 5 Y, edges with 4 Ni, and corners with 4 Y, 2 Fe and 6 Ni (Ni–P–Ni 121 to 124°).", "The formation energy is relative to hcp Y (ferromagnetic in r²SCAN, unlike the real metal; the moments lower that metal by about 40 meV per Y atom), ferromagnetic bcc Fe, ferromagnetic fcc Ni and black P (measured enthalpies usually start from red P or else from white P, which lies higher)."]}, "run_times": {"relaxation_and_ground_state": ["The learned potential PET-OMat, first guess at the structure, which DFT may not use (10 atoms): 10 s on 4 vCPUs (AMD EPYC).", "r²SCAN single point, 10 runs: from 13 s (10 atoms, 256 k-points, light settings) to 59 s (20 atoms, 98 k-points, spin-polarised, light settings) on 4 vCPUs (AMD EPYC), summing to 4.9 min.", "r²SCAN single point, 9 runs (spin-polarised): from 15 s (20 atoms, 128 k-points, light settings) to 75 s (40 atoms, 200 k-points) on 16 vCPUs (AMD EPYC), summing to 4.3 min.", "r²SCAN relaxation, 4 runs (spin-polarised): from 15 s (10 atoms, 256 k-points, 5 steps) to 82 s (40 atoms, 81 k-points, 5 steps) on 16 vCPUs (AMD EPYC), summing to 2.6 min.", "r²SCAN single point with band energies (40 atoms, 200 k-points, bands at 62 k-points, spin-polarised): 2.4 min on 16 vCPUs (AMD EPYC).", "Together these used 2.8 vCPU-hours."]}}